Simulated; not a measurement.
{"formula": "Fe2TaTe3", "space_group": "P2_1/m", "property": "electric field gradients and quadrupole couplings", "method": {"name": "r²SCAN+rVV10", "program": "dft", "known_error": "In our tests on 74 crystals, none a known magnet or with a U, 83 quadrupole couplings lay typically 10% from the measured ones, but small ones can be far off, and in four salts with nearly degenerate d orbitals Fe's Mössbauer splittings were mostly 1.6 to 3 times too large."}, "notes": ["The gradients are for atoms at rest. Vzz is the tensor's principal value of largest size. A coupling is the size of eQVzz/h, for the isotope's tabulated quadrupole moment Q (Stone, IAEA, INDC(NDS)-0833, 2021). A site's number counts its element's sites in the structure's order.", "Spin–orbit coupling is left out, which can move the gradients at and beside Ta and Te. In our tests it moved some heavy elements' by next to nothing, and Bi's in Bi₂Se₃ by over half.", "The gradients are those of the magnetic state, whose order, uneven filling of the orbitals or slight distortion can give a site a gradient or an asymmetry that the structure's symmetry forbids. Where it makes a site's atoms differ, the largest is given. An NQR line leaves out the hyperfine field of that order, which would split it.", "The remaining notes are on the crystal's structure and ground state.", "r²SCAN+rVV10 can give a metal moments that are too large, or that the real one lacks, and can choose the wrong order.", "r²SCAN puts the magnetic metals Cr, Fe and Co too low in energy beside many of their compounds, so this crystal's energy above the hull may be too high."], "caution": "Some of these results are doubtful; see the notes after them.", "values": {"sites": {"Fe1": {"Vzz_1e21_V_per_m2": 4.86, "asymmetry": 0.24}, "Fe2": {"Vzz_1e21_V_per_m2": -1.3, "asymmetry": 0.83}, "Ta": {"Vzz_1e21_V_per_m2": -17.2, "asymmetry": 0.01, "Vzz_axis": "at 27° to its shortest bond (to Te)", "isotope": "181Ta", "quadrupole_coupling_size_MHz": 1320, "highest_NQR_line_MHz": 283}, "Te1": {"Vzz_1e21_V_per_m2": -11.8, "asymmetry": 0.79}, "Te2": {"Vzz_1e21_V_per_m2": -13.8, "asymmetry": 0.57}, "Te3": {"Vzz_1e21_V_per_m2": -9.11, "asymmetry": 0.73}}}, "structure": {"cell": {"a": 7.886, "b": 3.675, "c": 10.382, "beta": 107.92}, "sites": [["Fe", "2e", 0.0353, 0.25, 0.4408], ["Fe", "2e", 0.5908, 0.25, 0.0869], ["Ta", "2e", 0.2351, 0.25, 0.7098], ["Te", "2e", 0.5962, 0.25, 0.834], ["Te", "2e", 0.7116, 0.25, 0.4883], ["Te", "2e", 0.9409, 0.25, 0.173]], "relaxed_in": "r²SCAN+rVV10", "starting_structure": "a guess, made by putting other elements into another crystal's structure, and relaxing or resizing it with learned potentials"}, "ground_state": {"method": "r²SCAN+rVV10", "program": "dft", "energy_above_hull_meV_per_atom": 21, "magnetic_order": "ferrimagnetic", "kind_of_order_is_decided_in_this_method": false}, "notes_on_the_results": {"notes": ["By Löwdin's projections, Ta's d orbitals hold 4.20 electrons, and dxy + dx²−y² − (dxz + dyz)/2 − dz² is −0.12, with z along the axis of Vzz. These counts move charge from anions to cations, so they compare only between sites with like neighbours, and to about 0.03 electron. A positive imbalance makes Vzz more positive, but uneven p orbitals, which aren't counted, often outweigh it.", "At Fe1, Fe2, Te1, Te2 and Te3, a coarser mesh of k-points may change the gradient by up to a quarter, or by 0.04 × 10²¹ V/m² where it is small.", "Where the asymmetry is near 1, Vzz's sign and axis say little.", "The remaining notes are on the crystal's structure and ground state.", "The magnetic order is undecided, since the lowest states are too close to rank with confidence."]}, "run_times": {"this_property": ["r²SCAN+rVV10 single point with electric field gradients, 2 runs (12 atoms, spin-polarised): 88 s (330 k-points) and 3.1 min (660 k-points) on 16 vCPUs (AMD EPYC).", "r²SCAN+rVV10 single point (12 atoms, 336 k-points, spin-polarised): 1.8 min on 16 vCPUs (AMD EPYC).", "Together these used 1.7 vCPU-hours."]}}